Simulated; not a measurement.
{"formula": "C11H10Br2O2", "space_group": "P-1", "property": "Bader charges", "method": {"name": "r²SCAN+rVV10, with Bader's analysis of the density", "program": "our DFT code", "known_error": "In our tests on over 100 crystals, our DFT code's and VASP's mean charges of an element differed by 0.01 e in the median, and by about 0.3 e at most, in perchlorates, where our DFT code's match a calculation with all the electrons."}, "notes": ["Sites are numbered by element in the order of the structure's list, and are given only where an element's atoms differ by 0.05 e or more.", "A Bader charge is not an oxidation state: in a salt it's usually smaller, and in an alloy it also counts how the atoms share the space.", "Our own script averages the atoms' charges, and gives any maximum of the density on a bond between two like atoms of a non-metal or metalloid to those atoms.", "The remaining notes are on the crystal's structure and ground state.", "In a crystal of molecules, the gap in r²SCAN+rVV10 was typically 35 to 45% narrower than by G₀W₀ in our tests."], "values": {"mean_charges_e": {"C": 0.17, "H": 0.08, "O": -1.19, "Br": -0.12}, "charges_of_unlike_sites_e": {"C1": 0.0, "C2": -0.12, "C3": 0.01, "C4": -0.02, "C5": 0.02, "C6": -0.02, "C7": -0.02, "C8": -0.04, "C9": -0.02, "C10": 1.61, "C11": 0.45, "H1": 0.07, "H2": 0.09, "H3": 0.05, "H4": 0.05, "H5": 0.09, "H6": 0.11, "H7": 0.08, "H8": 0.07, "H9": 0.06, "H10": 0.1, "O1": -1.25, "O2": -1.14, "Br1": -0.08, "Br2": -0.15}, "mean_basin_volumes_Å3": {"C": 9.2, "H": 6.3, "O": 15.4, "Br": 34.1}}, "structure": {"cell": {"a": 7.979, "b": 8.354, "c": 8.842, "alpha": 75.57, "beta": 68.46, "gamma": 86.55}, "sites": [["C", "2i", 0.0709, 0.2142, 0.245], ["C", "2i", 0.0754, 0.2446, 0.3909], ["C", "2i", 0.0771, 0.7807, 0.4643], ["C", "2i", 0.0884, 0.8461, 0.7547], ["C", "2i", 0.1018, 0.7541, 0.2962], ["C", "2i", 0.2366, 0.8375, 0.4677], ["C", "2i", 0.2436, 0.8722, 0.6109], ["C", "2i", 0.2462, 0.4462, 0.7786], ["C", "2i", 0.284, 0.8428, 0.186], ["C", "2i", 0.3297, 0.2813, 0.7812], ["C", "2i", 0.3875, 0.8475, 0.3021], ["H", "2i", -0.005, 0.8061, 0.2512], ["H", "2i", 0.09, 0.8727, 0.8681], ["H", "2i", 0.106, 0.6219, 0.3005], ["H", "2i", 0.1003, 0.4312, 0.8383], ["H", "2i", 0.1907, 0.2356, 0.1323], ["H", "2i", 0.266, 0.969, 0.1238], ["H", "2i", 0.2846, 0.5228, 0.6509], ["H", "2i", 0.2972, 0.5094, 0.8483], ["H", "2i", 0.3676, 0.917, 0.6122], ["H", "2i", 0.4766, 0.9568, 0.2561], ["O", "2i", 0.2537, 0.1495, 0.864], ["O", "2i", 0.4941, 0.7023, 0.3194], ["Br", "2i", 0.293, 0.3237, 0.393], ["Br", "2i", 0.416, 0.743, 0.9994]], "relaxed_in": "r²SCAN+rVV10", "starting_structure": "a measured one from the Crystallography Open Database"}, "ground_state": {"method": "r²SCAN+rVV10", "program": "our DFT code", "energy_above_hull_meV_per_atom": 194, "magnetic_order": "none"}, "notes_on_the_results": {"notes": ["The remaining notes are on the crystal's structure and ground state.", "Its volume ends 7% smaller than in the measured structure from which it began. The calculation leaves out thermal and zero-point expansion."]}, "run_times": {"this_property": ["Our DFT code, r²SCAN+rVV10 single point with Bader charges (50 atoms, 80 k-points): 47 s on 16 vCPUs (Intel Xeon)."]}}